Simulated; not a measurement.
{"formula": "CsFeF3", "space_group": "Cmmm", "property": "Bader charges", "method": {"name": "r²SCAN+U (U = 2.5 eV on Fe), with Bader's analysis of the density", "program": "our DFT code", "known_error": "In our tests on over 100 crystals, our DFT code's and VASP's mean charges of an element differed by 0.01 e in the median, and by about 0.3 e at most, in perchlorates, where our DFT code's match a calculation with all the electrons."}, "notes": ["A Bader charge is not an oxidation state: in a salt it's usually smaller, and in an alloy it also counts how the atoms share the space.", "Our own script averages the atoms' charges, and gives any maximum of the density on a bond between two like atoms of a non-metal or metalloid to those atoms.", "The remaining notes are on the crystal's structure and ground state.", "In our tests on five chlorides and bromides, the gap in r²SCAN with a U was up to 1.5 eV too narrow. We have tested no fluoride, whose gap may be several eV too narrow.", "r²SCAN+U can choose the wrong magnetic order, or give one to a crystal that really has none.", "With a U, an order of the d orbitals can distort a crystal far more than it really does."], "structure": {"cell": {"a": 5.919, "b": 6.068, "c": 4.337}, "sites": [["Cs", "2a", 0, 0, 0], ["Fe", "2c", 0.5, 0, 0.5], ["F", "2b", 0.5, 0, 0], ["F", "4f", 0.25, 0.25, 0.5]], "relaxed_in": "r²SCAN+U (U = 2.5 eV on Fe)", "starting_structure": "a calculated one from the Materials Project"}, "values": {"mean_charges_e": {"Cs": 0.91, "Fe": 1.6, "F": -0.84}, "mean_basin_volumes_Å3": {"Cs": 28.0, "Fe": 9.9, "F": 13.3}}, "ground_state": {"method": "r²SCAN+U", "program": "our DFT code", "energy_above_hull_meV_per_atom": 20, "magnetic_order": "antiferromagnetic"}, "notes_on_the_results": {"notes": ["The remaining notes are on the crystal's structure and ground state.", "The crystal's relaxation began in space group Pm-3m with 5 atoms in the primitive cell, and didn't keep that symmetry.", "The crystal lies 20 meV per atom above another structure of this formula, one from the Materials Project in space group Cmcm."]}, "run_times": {"this_property": ["Our DFT code, r²SCAN+U single point with Bader charges (10 atoms, 288 k-points, spin-polarised): 32 s on 4 vCPUs (AMD EPYC)."]}}